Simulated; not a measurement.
{"formula": "Zr6BCl14", "space_group": "Cmce", "property": "band gap and magnetic moments under pressure", "method": {"name": "r²SCAN, from cells of slightly less and more volume with the shape and atoms relaxed, at 0 K", "program": "dft", "known_error": "In our tests of r²SCAN on nine mostly stiff crystals without moments, the gap's dE/d ln V was on average 1.0 eV from the measured one and its dE/dP 7 meV per GPa, though a soft crystal's error per GPa can be many times that, and those tests say nothing of a magnet's slopes."}, "notes": ["The remaining notes are on the crystal's structure and ground state.", "r²SCAN can choose the wrong magnetic order, or give one to a crystal that really has none."], "caution": "Some of these results are doubtful; see the notes after them.", "values": {"gap_slope_with_pressure_meV_per_GPa": -39.3, "gap_slope_with_log_volume_eV": 0.94, "least_direct_gap_slope_with_log_volume_eV": 0.94, "log_moment_slope_with_log_volume": 0.12, "hydrostatic_bulk_modulus_GPa": 24.0}, "structure": {"cell": {"a": 14.332, "b": 12.751, "c": 11.624}, "sites": [["Zr", "8f", 0, 0.1504, 0.1096], ["Zr", "16g", 0.1187, 0.0707, 0.8834], ["B", "4a", 0, 0, 0], ["Cl", "8d", 0.2519, 0, 0], ["Cl", "8e", 0.25, 0.3481, 0.25], ["Cl", "8f", 0, 0.1592, 0.7405], ["Cl", "16g", 0.1223, 0.0866, 0.2497], ["Cl", "16g", 0.1233, 0.2433, 0.992]], "relaxed_in": "r²SCAN", "starting_structure": "a measured one from the Crystallography Open Database"}, "ground_state": {"method": "r²SCAN", "program": "dft", "energy_above_hull_meV_per_atom": 0, "band_gap_eV": 0.1, "magnetic_order": "ferromagnetic", "kind_of_order_is_decided_in_this_method": false}, "notes_on_the_results": {"notes": ["With 1% less and more volume (steps of 0.01 in ln V), and the shape and atoms relaxed, in the same magnetic order, the pressure changes by +0.25 and −0.23 GPa, which is a bulk modulus of 24.0 GPa. Each 1% of volume changes a by 0.32%, b by 0.45% and c by 0.22%.", "The r²SCAN gap changes by −10 meV when squeezed and by +9 meV when stretched, so dE/d ln V is 0.94 eV and dE/dP is −39.3 meV per GPa.", "The gap stays direct, so the least direct gap has nearly the same slope.", "The integral of the spin density's size, which is 0.06 μB per atom, changes by −0.13% when squeezed and by +0.11% when stretched, so d ln m/d ln V is 0.12. The net moment doesn't change.", "A slope of under 1 eV in the volume is within the method's error, so even its sign is unsure.", "The remaining notes are on the crystal's structure and ground state.", "In r²SCAN, a gap as narrow as this crystal's is often half the real one, or less."]}, "run_times": {"this_property": ["r²SCAN relaxation in a fixed cell, 6 runs (42 atoms, 36 k-points, spin-polarised): from 48 s (3 steps) to 4.1 min (6 steps) on 16 vCPUs, summing to 11 min.", "r²SCAN single point with band energies, 3 runs (42 atoms, 36 k-points, bands at 34 k-points, spin-polarised): 44 to 48 s each on 16 vCPUs (AMD EPYC), summing to 2.3 min.", "Together these used 3.6 vCPU-hours."]}}